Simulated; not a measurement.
{"formula": "BaSrSi4", "space_group": "C222_1", "property": "relaxed structure and formation energy", "method": {"name": "r²SCAN", "program": "dft", "known_error": "On alloys and other crystals with few anions or none in our tests, it missed measured formation enthalpies by 0.05 eV per atom and volumes by 1.5% on average. Its competing phases and elements may have used any of our builds. Put on one zero, their energies agreed within 0.13 meV per atom in nine of ten, but about one magnetic run in fifty ended in another state."}, "notes": ["A learned potential took the relaxation's first steps, and DFT finished it. No distortion of lower symmetry was looked for, except any that an order of spins or orbitals brings, so the crystal may be unstable against one.", "The hull is built from a list of measured and predicted phases of these elements, in the same method. Most of those were relaxed by a learned potential and then loosely by DFT, which in a few left the potential's cell as it was.", "A label such as Si1 counts that element's sites, in the structure's order.", "The formation energy is relative to bcc Ba, fcc Sr (ferromagnetic in r²SCAN, unlike the real metal; the moments lower that metal by about 8 meV per Sr atom) and diamond Si.", "The relaxed crystal is itself among the listed phases, one from the Materials Project."], "caution": "Some of these results are doubtful; see the notes after them.", "structure": {"cell": {"a": 9.355, "b": 9.43, "c": 6.642}, "sites": [["Ba", "4b", 0, 0.1244, 0.25], ["Sr", "4a", 0.3751, 0, 0], ["Si", "8c", 0.1268, 0.2093, 0.7917], ["Si", "8c", 0.2021, 0.3769, 0.0466]], "relaxed_in": "r²SCAN", "before_relaxation": {"source": "a calculated one from the Materials Project", "space_group": "C222_1", "cell": {"a": 9.369, "b": 9.476, "c": 6.671}, "sites": [["Ba", "4b", 0, 0.1255, 0.25], ["Sr", "4a", 0.3755, 0, 0], ["Si", "8c", 0.1273, 0.2097, 0.7909], ["Si", "8c", 0.2008, 0.3771, 0.0469]]}}, "values": {"formation_energy_eV_per_atom": -0.427, "energy_above_hull_meV_per_atom": 13, "cohesive_energy_eV_per_atom": 4.18, "band_gap_eV": 0.0, "states_at_fermi_level_per_eV_per_atom": 0.05, "unenhanced_sommerfeld_coefficient_mJ_per_K2_per_mol_of_atoms": 0.11, "density_g_per_cm3": 3.82, "volume_Å3_per_atom": 24.41, "magnetic_order": "none", "dimensions_of_bonding": 3, "is_polar": false, "nearest_neighbours_Å": {"Si–Si": 2.4, "Sr–Si": 3.29, "Ba–Si": 3.33}, "neighbours": {"Ba": "8 Si at 3.33 to 3.41 Å, 4 Sr (2 at 4.06 and 2 at 4.08 Å) and 2 Ba at 4.07 Å [6 more Si at 3.84 to 3.88 Å]", "Sr": "8 Si at 3.29 to 3.36 Å, 4 Ba (2 at 4.06 and 2 at 4.08 Å) and 2 Sr at 4.06 Å [6 more Si at 3.87 to 3.92 Å]", "Si1": "3 Si (2 at 2.42 and 1 at 2.44 Å), 2 Sr at 3.35 and 3.36 Å and 2 Ba at 3.36 and 3.37 Å [2 more Ba at 3.84 to 3.87 Å]", "Si2": "3 Si (1 at 2.40 and 2 at 2.42 Å), 2 Sr at 3.29 and 3.31 Å and 2 Ba at 3.33 and 3.41 Å [1 more Ba at 3.88 Å]"}, "lowest_mixture_of_other_formulas": [{"formula": "BaSi2", "space_group": "Pnma", "share_of_atoms": 0.5, "formation_energy_eV_per_atom": -0.456, "structure_is_from": "the Materials Project"}, {"formula": "SrSi2", "space_group": "P4_132", "share_of_atoms": 0.5, "formation_energy_eV_per_atom": -0.424, "structure_is_from": "the Materials Project"}], "energy_above_that_mixture_meV_per_atom": 13}, "notes_on_the_results": {"notes": ["The states at the Fermi level are averaged over about 0.1 eV. Its bands overlap so little that this average may be what gives it most of them, so they and the Sommerfeld coefficient are only rough.", "Learned potentials relaxed some other structures of this formula and put them higher, and DFT didn't calculate them, so one may still be lower. The nearest is in space group Pnma, and is estimated to lie about 35 meV per atom higher.", "No moments survive from a start with parallel spins.", "It has no gap, as the valence and conduction bands overlap, by at least 0.06 eV.", "Its bands, in r²SCAN, touch or overlap only slightly, and that functional can close a real gap."]}, "run_times": {"relaxation_and_ground_state": ["r²SCAN single point, 5 runs (12 atoms): from 5 s (48 k-points, light settings) to 25 s (128 k-points) on 4 vCPUs, summing to 76 s.", "r²SCAN relaxation (12 atoms, 105 k-points, 5 steps): 18 s on 4 vCPUs (AMD EPYC 9R45).", "r²SCAN single point with band energies, 3 runs (12 atoms, 144 k-points): from 16 s (bands at 23 k-points) to 90 s (bands at 408 k-points) on 4 vCPUs (Intel Xeon 6975P-C), summing to 2.5 min.", "Together these used 16 vCPU-minutes."]}}